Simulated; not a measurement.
{"formula": "La3CuAl", "space_group": "C2/m", "property": "relaxed structure and formation energy", "method": {"name": "r²SCAN", "program": "dft", "known_error": "On alloys and other crystals with few anions or none in our tests, it missed measured formation enthalpies by 0.05 eV per atom and volumes by 1.5% on average. Its competing phases and elements may have used any of our builds. Put on one zero, their energies agreed within 0.13 meV per atom in nine of ten, but about one magnetic run in fifty ended in another state."}, "notes": ["The hull is built from a list of measured and predicted phases of these elements, in the same method. Most of those were relaxed by a learned potential and then loosely by DFT, which in a few left the potential's cell as it was.", "In our tests the cohesive energies of 22 transition metals missed by 0.4 eV per atom on average, and a compound carries its elements' errors in proportion.", "The states at the Fermi level are averaged over about 0.1 eV.", "A label such as La1 counts that element's sites, in the structure's order.", "The formation energy is relative to double hcp La, fcc Cu and fcc Al.", "Our list of phases has no other structure of this formula, so none was compared."], "values": {"formation_energy_eV_per_atom": -0.228, "energy_above_hull_meV_per_atom": 34, "cohesive_energy_eV_per_atom": 4.08, "band_gap_eV": 0.0, "states_at_fermi_level_per_eV_per_atom": 0.85, "unenhanced_sommerfeld_coefficient_mJ_per_K2_per_mol_of_atoms": 2.0, "density_g_per_cm3": 5.98, "volume_Å3_per_atom": 28.16, "magnetic_order": "none", "dimensions_of_bonding": 3, "is_polar": false, "nearest_neighbours_Å": {"Cu–Cu": 2.48, "Al–Al": 2.67, "La–Cu": 2.86, "La–Al": 3.21}, "neighbours": {"La1": "1 Cu at 2.86 Å, 4 Al (2 at 3.29 and 2 at 3.47 Å) and 7 La at 3.40 to 3.98 Å [1 more Cu at 3.77 Å]", "La2": "3 Al (2 at 3.21 and 1 at 3.28 Å), 7 La at 3.40 to 3.98 Å and 2 Cu at 3.59 Å", "La3": "3 Cu (2 at 2.88 and 1 at 3.16 Å), 1 Al at 3.27 Å and 8 La at 3.64 to 3.94 Å [2 more Cu at 3.74 Å]", "Cu": "1 Cu at 2.48 Å and 6 La (4 at 2.86 to 3.16 and 2 at 3.59 Å)", "Al": "1 Al at 2.67 Å and 8 La at 3.21 to 3.47 Å"}, "lowest_mixture_of_other_formulas": [{"formula": "La3Al", "space_group": "P6_3/mmc", "share_of_atoms": 0.4, "formation_energy_eV_per_atom": -0.259, "structure_is_from": "the Materials Project"}, {"formula": "LaCu", "space_group": "Pnma", "share_of_atoms": 0.4, "formation_energy_eV_per_atom": -0.162, "structure_is_from": "the Materials Project"}, {"formula": "LaAl", "space_group": "Cmcm", "share_of_atoms": 0.2, "formation_energy_eV_per_atom": -0.466, "structure_is_from": "the Materials Project"}], "energy_above_that_mixture_meV_per_atom": 34}, "structure": {"cell": {"a": 11.842, "b": 5.013, "c": 9.7, "beta": 102}, "sites": [["La", "4i", 0.0409, 0, 0.3274], ["La", "4i", 0.2688, 0, 0.6927], ["La", "4i", 0.3736, 0, 0.0794], ["Cu", "4i", 0.1038, 0, 0.058], ["Al", "4i", 0.3934, 0, 0.4208]], "relaxed_in": "r²SCAN", "before_relaxation": {"source": "a calculated one from the Alexandria database", "space_group": "C2/m", "cell": {"a": 11.832, "b": 5.007, "c": 9.755, "beta": 102.67}, "sites": [["La", "4i", 0.0404, 0, 0.3305], ["La", "4i", 0.2684, 0, 0.6936], ["La", "4i", 0.3742, 0, 0.0837], ["Cu", "4i", 0.1063, 0, 0.0621], ["Al", "4i", 0.3914, 0, 0.4229]]}}, "notes_on_the_results": {"notes": ["DFT reaches this structure both by itself and after a learned potential has taken the relaxation's first steps. No distortion of lower symmetry was looked for, except any that an order of spins or orbitals brings, so the crystal may be unstable against one.", "No lower state came from starting with parallel or opposed spins."]}, "run_times": {"relaxation_and_ground_state": ["The learned potential PET-MAD, first guess at the structure, which DFT may not use (10 atoms): 14 s on 4 vCPUs (AMD EPYC).", "r²SCAN single point, 3 runs (10 atoms): from 19 s (120 k-points, light settings) to 97 s (36 k-points, spin-polarised) on 4 vCPUs, summing to 2.4 min.", "r²SCAN single point, 16 runs (10 atoms): from 10 s to 23 s (both of those: 120 k-points, spin-polarised, light settings) on 16 vCPUs (AMD EPYC), summing to 4.3 min.", "r²SCAN relaxation, 2 runs (10 atoms): 8 s (60 k-points, 4 steps) and 26 s (160 k-points, 8 steps) on 16 vCPUs (AMD EPYC).", "r²SCAN single point with band energies (10 atoms, 180 k-points, bands at 229 k-points): 22 s on 16 vCPUs (AMD EPYC).", "Together these used 94 vCPU-minutes."]}}